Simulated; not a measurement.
{"formula": "U3ZrSb5", "space_group": "P6_3/mcm", "property": "relaxed structure and formation energy", "method": {"name": "r²SCAN+rVV10", "program": "dft", "known_error": "On compounds of Pa to Cm in our tests, with or without rVV10, it missed over 50 measured formation enthalpies by 0.07 to 0.08 eV per atom and 147 volumes by 2.2% on average. Its competing phases and elements may have used any of our builds. Put on one zero, their energies agreed within 0.13 meV per atom in nine of ten, but about one magnetic run in fifty ended in another state."}, "notes": ["A learned potential took the relaxation's first steps, and DFT finished it. No distortion of lower symmetry was looked for, except any that an order of spins or orbitals brings, so the crystal may be unstable against one.", "The values with spin–orbit coupling rest on a further run, with no atom moved and the spins started along c. All the others leave it out. With Pa to Cm we haven't tested the coupling's effect on the formation energy against measurement, and it can differ much between functionals and between programs.", "The hull is built from a list of measured and predicted phases of these elements, in the same method. Most of those were relaxed by a learned potential and then loosely by DFT, which in a few left the potential's cell as it was.", "In our tests the cohesive energies of 22 transition metals missed by 0.4 eV per atom on average, and a compound carries its elements' errors in proportion.", "In our tests the cohesive energies of Th to Cm missed by up to 1 eV per atom.", "The states at the Fermi level are averaged over about 0.1 eV.", "A label such as Sb1 counts that element's sites, in the structure's order.", "Our list of phases has no other structure of this formula, so none was compared.", "A partly filled 5f shell has several states in r²SCAN, and a calculation can end in one that is up to 0.1 eV per atom above the lowest, with another gap and another ranking of the magnetic orders. In our tests, r²SCAN's volumes for metals with moments on uranium ran from 4% too small to 7% too large.", "The moments on uranium are the spins alone, without the orbital moment, which opposes the spin and is usually as large or larger. The real moments on uranium, and their order, may be quite different, and in many such metals they vanish.", "Uranium has no stable isotope, so this crystal is radioactive.", "DFT can miss strong correlation in the 5f bands of uranium, so the real states at the Fermi level may be quite different.", "r²SCAN+rVV10 can give a metal moments that are too large, or that the real one lacks, and can choose the wrong order."], "caution": "Some of these results are doubtful; see the notes after them.", "values": {"formation_energy_eV_per_atom": -0.726, "energy_above_hull_meV_per_atom": 0, "cohesive_energy_eV_per_atom": 4.95, "band_gap_eV": 0.0, "states_at_fermi_level_per_eV_per_atom": 0.56, "unenhanced_sommerfeld_coefficient_mJ_per_K2_per_mol_of_atoms": 1.32, "density_g_per_cm3": 10.03, "volume_Å3_per_atom": 26.01, "magnetic_order": "antiferromagnetic", "kind_of_order_is_decided_in_this_method": false, "net_moment_μB_per_formula_unit": 0.0, "formation_energy_with_spin_orbit_eV_per_atom": -0.722, "band_gap_with_spin_orbit_eV": 0.0, "states_at_fermi_level_with_spin_orbit_per_eV_per_atom": 0.61, "dimensions_of_bonding": 3, "is_polar": false, "nearest_neighbours_Å": {"Zr–Sb": 2.95, "Sb–Sb": 3.11, "U–Sb": 3.2}, "neighbours": {"U": "9 Sb at 3.20 to 3.29 Å and 2 U at 3.76 Å", "Zr": "6 Sb at 2.95 Å and 2 Zr at 3.11 Å", "Sb1": "2 Sb at 3.11 Å and 6 U at 3.28 Å", "Sb2": "2 Zr at 2.95 Å and 5 U (2 at 3.20, 1 at 3.21 and 2 at 3.29 Å)"}, "shortest_distances_of_other_pairs_Å": {"U–Zr": 3.93}, "lowest_mixture_of_other_formulas": [{"formula": "U4Sb5", "space_group": "P6_3/mcm", "share_of_atoms": 0.75, "formation_energy_eV_per_atom": -0.635, "structure_is_by_analogy": true}, {"formula": "ZrSb", "space_group": "P2_13", "share_of_atoms": 0.153, "formation_energy_eV_per_atom": -0.836, "structure_is_from": "the Materials Project"}, {"formula": "Zr5Sb9", "space_group": "P4/n", "share_of_atoms": 0.097, "formation_energy_eV_per_atom": -0.688, "structure_is_by_analogy": true}], "energy_above_that_mixture_meV_per_atom": -55}, "structure": {"cell": {"a": 9.331, "c": 6.21}, "sites": [["U", "6g", 0.3868, 0, 0.25], ["Zr", "2b", 0, 0, 0], ["Sb", "4d", "1/3", "2/3", 0], ["Sb", "6g", 0.7309, 0, 0.25]], "relaxed_in": "r²SCAN+rVV10", "before_relaxation": {"source": "a calculated one from the Materials Project", "space_group": "P6_3/mcm", "cell": {"a": 9.343, "c": 6.275}, "sites": [["U", "6g", 0.3862, 0, 0.25], ["Zr", "2b", 0, 0, 0], ["Sb", "4d", "1/3", "2/3", 0], ["Sb", "6g", 0.7319, 0, 0.25]]}}, "notes_on_the_results": {"notes": ["The formation energy is relative to α-U, ω-Zr (lower in r²SCAN+rVV10 than its usual form) and rhombohedral Sb.", "The relaxed crystal is itself among the listed phases, one from the Materials Project, and the Materials Project or the COD lists a sample in its space group.", "The magnetic order is undecided, since the lowest states are too close to rank with confidence.", "In its magnetic order, a distortion shifts atoms by up to 0.01 Å, which is averaged out in the structure that is given."]}, "run_times": {"relaxation_and_ground_state": ["r²SCAN+rVV10 single point (18 atoms, 36 k-points, spin-polarised): 2.5 min on 4 vCPUs (AMD EPYC).", "r²SCAN+rVV10 single point, 19 runs (spin-polarised): from 51 s (18 atoms, 175 k-points, light settings) to 41 min (36 atoms, 144 k-points) on 16 vCPUs (AMD EPYC), summing to 2.3 h.", "r²SCAN+rVV10 relaxation, 4 runs (spin-polarised): from 3.5 min (18 atoms, 96 k-points, 6 steps) to 86 min (36 atoms, 144 k-points, 5 steps) on 16 vCPUs (AMD EPYC), summing to 97 min.", "r²SCAN+rVV10 single point (18 atoms, 175 k-points, light settings): 8 s on 16 vCPUs (AMD EPYC).", "r²SCAN+rVV10 single point with band energies (36 atoms, 144 k-points, bands at 84 k-points, spin-polarised): 47 min on 16 vCPUs (AMD EPYC).", "r²SCAN+rVV10 single point with density of states (36 atoms, 30 k-points, 240-point k-mesh for the density of states, spin-polarised): 27 min on 16 vCPUs (Intel Xeon).", "r²SCAN+rVV10+SOC single point with density of states (36 atoms, 30 k-points, 240-point k-mesh for the density of states): 9.2 min on 16 vCPUs (AMD EPYC).", "Together these used 86 vCPU-hours."]}}